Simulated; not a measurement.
{"formula": "MnSeO3", "space_group": "Pnma", "property": "relaxed structure and formation energy", "method": {"name": "r²SCAN+U (U = 1.7 eV on Mn)", "program": "dft", "known_error": "On oxides and halides with a U in our tests, it missed measured formation enthalpies by 0.03 eV per atom and volumes by 1% on average. Its competing phases and elements may have used one too. Put on one zero, their energies agreed within 0.13 meV per atom in nine of ten, but about one magnetic run in fifty ended in another state."}, "notes": ["A learned potential took the relaxation's first steps, and DFT finished it. No distortion of lower symmetry was looked for, except any that an order of spins or orbitals brings, so the crystal may be unstable against one.", "The hull is built from a list of measured and predicted phases of these elements, in the same method. Most of those were relaxed by a learned potential and then loosely by DFT, which in a few left the potential's cell as it was.", "The energies of the metals with a U, and of O₂, F₂ and Cl₂, each have a shift that is fitted to measured formation enthalpies.", "A label such as O1 counts that element's sites, in the structure's order.", "The formation energy is relative to Mn's fitted energy, trigonal Se and O₂'s fitted energy.", "A real form can lie above another if it is made at high pressure or temperature. DFT can also misrank two forms, as r²SCAN puts rutile above anatase, and hcp Co above bcc.", "In our tests on oxides of divalent Mn or Ni, the gap in r²SCAN with a U was mostly too narrow, by up to 1.8 eV.", "r²SCAN+U can choose the wrong magnetic order, or give one to a crystal that really has none."], "structure": {"cell": {"a": 6.115, "b": 7.88, "c": 5.153}, "sites": [["Mn", "4a", 0, 0, 0], ["Se", "4c", 0.0258, 0.25, 0.4823], ["O", "4c", 0.077, 0.25, 0.8097], ["O", "8d", 0.1804, 0.0828, 0.3673]], "relaxed_in": "r²SCAN+U (U = 1.7 eV on Mn)", "before_relaxation": {"source": "a calculated one from the Materials Project", "space_group": "Pnma", "cell": {"a": 6.187, "b": 8.017, "c": 5.208}, "sites": [["Mn", "4a", 0, 0, 0], ["Se", "4c", 0.0268, 0.25, 0.4825], ["O", "4c", 0.078, 0.25, 0.8117], ["O", "8d", 0.1813, 0.083, 0.3653]]}}, "values": {"formation_energy_eV_per_atom": -1.441, "energy_above_hull_meV_per_atom": 10, "band_gap_eV": 3.73, "gap_is_direct": false, "least_direct_gap_eV": 3.8, "density_g_per_cm3": 4.87, "volume_Å3_per_atom": 12.42, "magnetic_order": "antiferromagnetic", "kind_of_order_is_decided_in_this_method": true, "net_moment_μB_per_formula_unit": 0.0, "dimensions_of_bonding": 3, "is_polar": false, "nearest_neighbours_Å": {"Se–O": 1.72, "Mn–O": 2.17}, "neighbours": {"Mn": "6 O (2 at 2.17, 2 at 2.25 and 2 at 2.29 Å) [MnO₆ octahedron, angles 85 to 95°]", "Se": "3 O (1 at 1.72 and 2 at 1.73 Å) [SeO₃ trigonal pyramid]", "O1": "1 Se at 1.72 Å and 2 Mn at 2.25 Å", "O2": "1 Se at 1.73 Å and 2 Mn at 2.17 and 2.29 Å"}, "shortest_distances_of_other_pairs_Å": {"Mn–Mn": 3.94}, "lowest_mixture_of_other_formulas": [{"formula": "Mn3O(SeO3)3", "space_group": "C2/m", "share_of_atoms": 0.889, "formation_energy_eV_per_atom": -1.445, "structure_is_from": "the Materials Project"}, {"formula": "Mn3O4", "space_group": "I4_1/amd", "share_of_atoms": 0.078, "formation_energy_eV_per_atom": -2.061}, {"formula": "Se", "share_of_atoms": 0.033}], "energy_above_that_mixture_meV_per_atom": 4}, "measured": ["Measured on MnSeO3 (amorphous): formation enthalpy -165.9 kcal/mol (298 K, solution calorimetry).", "Measured: volume 12.33 Å³/atom (diffraction)."], "notes_on_the_results": {"notes": ["Through its 6 O, Mn shares corners with 6 Mn (Mn–O–Mn 122 to 128°) and 6 Se. Through its 3 O, Se shares corners with 6 Mn.", "The crystal lies 10 meV per atom above another structure of this formula, a measured one (COD 7008301) in space group P2_1/c. That structure has a formation energy of −1.451 eV per atom and 14.5 Å³ per atom, and is listed with 40 atoms in its primitive cell. On its own mesh of k-points, that structure's gap is 3.3 eV in r²SCAN+U (a full calculation may find another magnetic order, and a gap that differs by about 1 eV).", "The relaxed crystal is itself among the listed phases, one from the Materials Project, and the Materials Project or the COD lists a sample in its space group.", "Occupations of the d shells' natural orbitals, out of 1 for each spin, with U = 1.7 eV on Mn: Mn, majority 1.00 × 3, 0.99 × 2 and minority 0.09, 0.08, 0.03, 0.02 × 2.", "The band gap is indirect, from the zone-boundary point k = (0.5, 0.5, 0) to the zone-boundary point k = (0, 0.5, 0.5). The least direct gap lies at the zone-boundary point k = (0, 0.5, 0.5). Here k is in the reciprocal axes of the conventional cell."]}, "run_times": {"relaxation_and_ground_state": ["r²SCAN+U single point, 13 runs (spin-polarised): from 17 s (20 atoms, 48 k-points, light settings) to 57 s (40 atoms, 18 k-points, light settings) on 4 vCPUs, summing to 5.6 min.", "r²SCAN+U single point, 12 runs (spin-polarised): from 8 s (40 atoms, 3×3×3 k-mesh, light settings) to 21 s (20 atoms, 160 k-points) on 16 vCPUs, summing to 3.0 min.", "r²SCAN+U relaxation (20 atoms, 36 k-points, spin-polarised, 6 steps): 12 s on 16 vCPUs (Intel Xeon).", "r²SCAN+U single point with band energies, 2 runs (20 atoms, 160 k-points, spin-polarised): 4 s (bands at 19 k-points) and 4 s (bands at 100 k-points) on one H100 GPU.", "Together these used 73 vCPU-minutes and 7 s of an H100."]}}